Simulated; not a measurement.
{"subject": "Diffusion of one Ru adatom on Rh(111) under 1.5% of biaxial tension", "series": ["Adatoms on Rh(111) under 1.5% of biaxial tension, in which the adatom changes", "Ru adatoms on Rh(111), under strain, in which the biaxial strain changes"], "substrate": "The cell has Rh₆₄ and one adatom, in 10.85 × 10.85 Å at 60°, and is 22.1 Å high. It was cut from the fcc crystal (a = 3.780 Å in PBEsol), with close-packed rows along x, and its lowest 32 atoms are held. The clean slab was relaxed in each semilocal method, also from one random shake, which found nothing lower by over 0.02 eV. No other reconstruction was tried, whatever the real face does.", "method": {"PBEsol": "Plane-wave PAW in the DFT code, with a cutoff of 420 eV (the middle of a smooth one), 3 × 3 k-points centred on Γ, Gaussian smearing of 0.15 eV extrapolated to zero, and a dipole correction. Spin is collinear, with a free moment. Each site and saddle is converged to 0.03 eV/Å on DFT's own forces, and each saddle's DFT curvature along its path is negative or nearly zero, unless a doubt says otherwise. Forces had an SCF tolerance of 1e-6 eV an atom, which is looser than the default. Each energy had the default, and the program's search for lower electronic states. In a magnetic slab that search keeps the order of the slab's moments.", "r²SCAN+rVV10": "Converged in the same way at its own lattice constant (+0.2%), with a cutoff of 450 eV. Its points began at PBEsol's, and it had no search of its own for other sites or paths.", "RPBE": "Converged in the same way at its own lattice constant (+1.9%), with a cutoff of 420 eV. Its points began at PBEsol's, and it had no search of its own for other sites or paths.", "search": "The learned potential PET-MAD-S v1.6.0, corrected to this case's 10 PBEsol points, proposed the structures. From 6 unlike places it found 2 sites and traced 2 paths between sites, and 4 exchanges with one surface atom, of which DFT followed the lowest if it came within about 0.6 eV of the hops. Every energy here is DFT's, but which sites a saddle joins, and the stability of each point in other directions, rest on that corrected potential. An exchange that DFT didn't follow can still end far below the adatom's lowest site.", "left_out": "The energies have no zero-point or thermal part, and no spin–orbit coupling. The cell is neutral, and the surface has no defects but those named."}, "known_errors": ["No measurement on a strained, capped, alloyed or partly covered metal was compared. Against 87 measured barriers on flat faces, mostly of metals, r²SCAN+rVV10's median error is 26% (0.08 eV), more often too high than too low, which misses our mark of 20%. Between cases that share an adatom or a substrate and differ by over 0.1 eV, it has the right order in 169 of 186 pairs, with a mean error of 47% of the mean difference. The measurements have errors too, and those of different laboratories sometimes differ severalfold. On the 67 that all three have, the median errors are 25% in r²SCAN+rVV10, 26% in PBEsol and 19% in RPBE.", "Against 26 measured adsorption energies of metal atoms, nearly all on metals, r²SCAN+rVV10's median error is 26% (0.53 eV; always guessing the measured median gives 15%), and it binds too strongly in 21. That misses our mark of 10%.", "A harder search from other starts, begun on another potential, was made for 24 random cases of this sort. It changed none of 31 barriers by over 0.03 eV, and 2 more had a value in only one of the searches. Rearranged structures are only met by chance, and it met one over 0.1 eV below the usual search's lowest in 1 of those cases. In one its lowest site was 1.6 eV (20%) higher.", "In 15 random cases on flat metals, two more layers with a finer k-mesh and more vacuum changed barriers by a mean of 0.01 eV (2% of their mean size) and at most 0.03 eV, and adsorption energies by a mean of 0.04 eV (1% or less of their mean size) and at most 0.14 eV. In 1 case the larger cell gave no barrier. In one more the two cells' lowest sites were unlike structures, 2.8 eV apart.", "In 11 random cases on flat metals, a wider cell changed barriers by a mean of 0.01 eV (3% of their mean size) and at most 0.07 eV, and adsorption energies by a mean of 0.04 eV (1% of their mean size) and at most 0.11 eV. In one more the two cells' lowest sites were unlike structures, 1.1 eV apart."], "meanings": "An adsorption energy is from the clean slab and the free atom, and is negative where the atom binds. A barrier for hopping is the highest saddle on the lowest route that was found from the adatom's lowest site to a copy of it, less that site's energy. A structure counts as rearranged, and not as a site, if an atom of the slab has left its place, or if the adatom lies over 2 Å below where it would touch the slab from above (by covalent radii).", "doubts": ["Some of these results are doubtful; see the notes after them."], "energies_eV": {"barrier for hopping, in the easiest direction": {"PBEsol": 0.343, "r²SCAN+rVV10": 0.17, "RPBE": 0.223}, "adsorption energy": {"PBEsol": -5.542, "r²SCAN+rVV10": -4.658, "RPBE": -4.074}}, "agreement_between_methods": ["The barrier for hopping spans 0.173 eV among these 3 methods, or 71% of their mean size.", "The adsorption energy spans 1.468 eV among these 3 methods, or 31% of their mean size.", "They agree on the sign of each energy that more than one of them gives."], "rates_per_second": {"about": "At 25, 100, 250 and 400 °C, for crossing one copy of that saddle from the site that its barrier counts from, by transition-state theory with no tunnelling or recrossing. Every method takes PBEsol's prefactors, which treat the adatom alone, on a held slab, as a quantum harmonic oscillator. The prefactors haven't been checked against measurements, and an error of 0.1 eV in a barrier changes a rate 49-fold at 25 °C and 5.6-fold at 400 °C.", "hopping, in the easiest direction": {"prefactor": "4.5e12, 4.4e12, 4.4e12, 4.4e12 (from vibrations of 4.2, 4.2 and 6.0 THz at the site, and 4.3 and 5.6 THz across the saddle)", "note": "The barrier is under 3 kT from 400 °C in r²SCAN+rVV10. The motion is then no longer by separate hops, and the rate is only a scale.", "PBEsol": "7.1e6, 1.0e8, 2.2e9, 1.2e10", "r²SCAN+rVV10": "6.0e9, 2.2e10, 1.0e11, 2.3e11", "RPBE": "7.6e8, 4.3e9, 3.1e10, 9.4e10", "fastest_over_slowest": "8.4e2, 2.2e2, 46, 20"}}, "routes_in_PBEsol": {"barrier for hopping, in the easiest direction": "Routes of this height span the whole plane. On the corrected potential one of them has 2 moves, of 1.6 and 1.6 Å, and advances by (1.4, -2.4) Å."}, "sites_and_saddles_in_PBEsol": {"lowest site": {"place": "an hcp hollow (above an atom of the second layer)", "nearest_neighbours_A": "3 Rh at 2.33", "height_over_the_clean_slab's_outermost_atom_A": 1.54, "most_displaced_atom_of_the_slab": "Rh, by 0.22 Å", "adatom's_Bader_charge_e": 0.17, "adatom's_Hirshfeld_moment_muB": 0.0, "change_in_the_work_function_eV": -0.41, "atoms_around_the_adatom_A": "Ru 0.00 0.00 0.00; Rh 0.00 -1.78 -1.49; Rh 1.54 0.89 -1.49; Rh -1.54 0.89 -1.49; Rh 2.72 -1.57 -1.53; Rh 0.00 3.14 -1.53; Rh -2.72 -1.57 -1.53; Rh 0.00 0.00 -3.60"}, "saddle of the hop": {"energy_over_the_lowest_site_eV": 0.343, "place": "0.2 Å from a bridge", "nearest_neighbours_A": "2 Rh at 2.32, 1 Rh at 2.71", "height_over_the_clean_slab's_outermost_atom_A": 1.76, "most_displaced_atom_of_the_slab": "Rh, by 0.18 Å", "adatom's_Bader_charge_e": 0.19, "adatom's_Hirshfeld_moment_muB": 1.71, "cell's_moment_muB": 2.43, "change_in_the_work_function_eV": -0.46, "adatom's_rough_share_of_the_motion_along_the_path": 0.89, "atoms_around_the_adatom_A": "Ru 0.00 0.00 0.00; Rh -1.53 -0.15 -1.74; Rh 1.54 -0.15 -1.74; Rh 0.00 2.13 -1.68; Rh 0.00 -2.48 -1.70; Rh -2.74 2.20 -1.75; Rh 2.74 2.20 -1.75; Rh 0.00 -0.95 -3.87; Rh -2.73 -2.54 -1.76; Rh 2.73 -2.54 -1.76"}, "other site 1": {"energy_over_the_lowest_site_eV": 0.232, "place": "an fcc hollow (above no atom of the second layer)", "nearest_neighbours_A": "3 Rh at 2.33", "height_over_the_clean_slab's_outermost_atom_A": 1.61, "most_displaced_atom_of_the_slab": "Rh, by 0.22 Å", "adatom's_Bader_charge_e": 0.17, "adatom's_Hirshfeld_moment_muB": 0.79, "cell's_moment_muB": 1.36, "change_in_the_work_function_eV": -0.39, "atoms_around_the_adatom_A": "Ru 0.00 0.00 0.00; Rh 0.00 1.76 -1.52; Rh 1.53 -0.88 -1.52; Rh -1.53 -0.88 -1.52; Rh -2.74 1.58 -1.58; Rh 0.00 -3.16 -1.58; Rh 2.74 1.58 -1.58; Rh -1.34 0.77 -3.69; Rh 1.34 0.78 -3.69; Rh 0.00 -1.55 -3.69"}}, "clean_surface": {"work_function_eV": {"PBEsol": 5.25, "r²SCAN+rVV10": 5.15, "RPBE": 4.92}, "top_layer's_d_band_centre_from_the_Fermi_level_eV": {"PBEsol": {"Rh": -1.77}}, "largest_Hirshfeld_moment_of_an_atom_muB": {"PBEsol": 0.0, "r²SCAN+rVV10": 0.61, "RPBE": 0.0}}, "free_atom": {"moment_muB": {"PBEsol": 4.0, "r²SCAN+rVV10": 4.0, "RPBE": 4.0}}, "notes_on_the_results": {"doubts": ["The methods give the adatom unlike spins at its lowest site, with 0.0 μB in PBEsol, 2.4 μB in r²SCAN+rVV10 and 1.3 μB in RPBE.", "The clean slab is magnetic in r²SCAN+rVV10 (up to 0.61 μB on an atom), but not in PBEsol and RPBE. That magnetism may be an error of the functional, which its values then carry."]}, "run_times": ["r²SCAN+rVV10 relaxation of a bulk metal in the DFT code (1 atoms): 9 s on 8 vCPUs (AMD EPYC).", "r²SCAN+rVV10 relaxation of a clean slab (64 atoms): 1,048 s on 16 vCPUs (AMD EPYC).", "PBEsol relaxation of a bulk metal in the DFT code (1 atoms): 8 s on 8 vCPUs (AMD EPYC).", "PBEsol relaxation of a clean slab, 2 runs (64 atoms): 45 to 231 s each on 16 vCPUs (AMD EPYC).", "search for sites and paths on the learned potential PET-MAD-S v1.6.0 (65 atoms): 131 s on 8 vCPUs (AMD EPYC).", "PBEsol single points that steer the search in the DFT code, 2 runs (65 atoms): 149 to 217 s each on 16 vCPUs (AMD EPYC, Intel Xeon 6975P-C).", "search for sites and paths on the learned potential PET-MAD-S v1.6.0, corrected to the DFT points so far, 3 runs (65 atoms): 72 to 356 s each on 8 vCPUs (AMD EPYC, Intel Xeon).", "PBEsol points that settle a minimum, and its search for lower states, in the DFT code, 2 runs (65 atoms): 339 to 357 s each on 16 vCPUs (AMD EPYC, AMD EPYC 9755).", "PBEsol points that settle a saddle, and its search for lower states, in the DFT code (65 atoms): 1,361 s on 16 vCPUs (Intel Xeon).", "PBEsol single point of a clean slab, with the search for lower states, in the DFT code (64 atoms): 349 s on 16 vCPUs (AMD EPYC).", "PBEsol states of a free atom in the DFT code (1 atoms): 14 s on 8 vCPUs (AMD EPYC).", "PBEsol single points for the adatom's vibrations in the DFT code, 2 runs (65 atoms): 485 to 864 s each on 16 vCPUs (Intel Xeon 6975P-C, Intel Xeon Platinum 8488C).", "r²SCAN+rVV10 single point of a clean slab, with the search for lower states, in the DFT code (64 atoms): 357 s on 16 vCPUs (AMD EPYC).", "r²SCAN+rVV10 states of a free atom in the DFT code (1 atoms): 40 s on 8 vCPUs (AMD EPYC).", "r²SCAN+rVV10 points that settle a minimum, and its search for lower states, in the DFT code, 2 runs (65 atoms): 727 to 1,110 s each on 16 vCPUs (AMD EPYC, Intel Xeon).", "r²SCAN+rVV10 points that settle a saddle, and its search for lower states, in the DFT code (65 atoms): 1,544 s on 16 vCPUs (AMD EPYC 9755).", "RPBE relaxation of a bulk metal in the DFT code (1 atoms): 8 s on 8 vCPUs (AMD EPYC).", "RPBE relaxation of a clean slab, 2 runs (64 atoms): 99 to 370 s each on 16 vCPUs (AMD EPYC, Intel Xeon).", "RPBE single point of a clean slab, with the search for lower states, in the DFT code (64 atoms): 243 s on 16 vCPUs (AMD EPYC).", "RPBE states of a free atom in the DFT code (1 atoms): 16 s on 8 vCPUs (AMD EPYC).", "RPBE points that settle a minimum, and its search for lower states, in the DFT code, 2 runs (65 atoms): 369 to 596 s each on 16 vCPUs (AMD EPYC).", "RPBE points that settle a saddle, and its search for lower states, in the DFT code (65 atoms): 661 s on 16 vCPUs (AMD EPYC 9755)."]}